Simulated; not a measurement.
{"formula": "La3S4", "space_group": "I-43d", "property": "the elastic constants, and the bulk, shear and Young's moduli", "method": {"name": "small strains, starting from the crystal as relaxed in vdW-DF-cx", "program": "VASP 6.6.1", "run_in": "vdW-DF-cx", "as_run": ["VASP strained the relaxed crystal, in vdW-DF-cx."], "in_general": "The cell is strained slightly along each independent direction, its atoms are relaxed, and the elastic constants are read from the stresses, in the ground state's own method and magnetic order. The moduli are Hill's means for a dense polycrystal at 0 K. They say how a perfect crystal gives at first, and nothing of when it yields or breaks. Our DFT code, VASP or ABINIT gives the forces and stresses, and our own scripts fit the constants to them. Outside our DFT code they also relax the atoms, and they correct VASP's stress for its cutoff."}, "notes": ["VASP strained the relaxed crystal, in vdW-DF-cx."], "structure": {"cell": {"a": 8.637}, "sites": [["La", "12a", 0.375, 0, 0.25], ["S", "16c", 0.0762, 0.0762, 0.0762]], "relaxed_in": "vdW-DF-cx", "starting_structure": "a measured one from the Crystallography Open Database"}, "values": {"bulk_modulus_in_GPa": 85, "shear_modulus_in_GPa": 38, "Young's_modulus_in_GPa": 99}, "notes_on_the_results": {"notes": ["Elastic constants in GPa (atoms relaxed under strains of about 2%): C₁₁ = 138, C₁₂ = 58.6, C₄₄ = 36.3.", "A polycrystal, by Hill's mean: bulk modulus 85.2 GPa, shear modulus 37.7 GPa, Young's modulus 98.6 GPa, Poisson's ratio 0.31."]}, "run_times": {"this_calculation": ["The learned potential PET-OMat, finite-difference Hessian to precondition DFT's relaxation, 2 runs (14 atoms): 12 s each on 4 vCPUs (AMD EPYC).", "VASP, vdW-DF-cx relaxation in a fixed cell for the elastic constants, 2 runs (14 atoms, 8×8×8 k-mesh): 19 min (4 steps) and 19 min (3 steps) on 16 vCPUs.", "Together these used 10 vCPU-hours."]}}